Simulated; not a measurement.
{"formula": "BaBi2Al2O7", "space_group": "R32", "property": "large polarons", "method": {"name": "r²SCAN, by Fröhlich's model and Feynman's solution of it, from the band masses, the Born charges and the vibrations at Γ", "program": "dft", "known_error": "In our tests on six simple semiconductors and halides, the electrons' coupling lay within 20% of the value that follows from measurements in five (listed by Devreese, arXiv:cond-mat/0004497) and was half of it in CuCl (whose measured phonon we took from memory), and holes, edges of d or f bands and compounds of Pb, Bi or Po weren't tested."}, "notes": ["Spin–orbit coupling is left out. Where an edge is made of the levels of Bi, other than s levels, it can change that carrier's mass severalfold, and the other values change with the mass.", "Masses are in electron masses, at the polar phonons' energy from each band edge, and α is the Fröhlich coupling. The model leaves out short-range forces, which can trap a carrier whatever its α.", "Here k is in the reciprocal vectors of the cell that is given.", "The remaining notes are on the crystal's structure and ground state.", "With spin–orbit coupling a gap in r²SCAN is usually too narrow, so it needn't be nearer the real one than the gap without."], "caution": "Some of these results are doubtful; see the notes after them.", "values": {"electron_frohlich_coupling": null, "electron_polaron_binding_meV": null, "electron_polaron_mass_m_e": null, "hole_frohlich_coupling": null, "hole_polaron_binding_meV": null, "hole_polaron_mass_m_e": null, "mean_longitudinal_polar_phonon_meV": null}, "structure": {"cell": {"a": 5.523, "c": 24.166}, "sites": [["Ba", "3a", 0, 0, 0], ["Bi", "6c", 0, 0, 0.2168], ["Al", "6c", 0, 0, 0.4281], ["O", "3b", 0, 0, 0.5], ["O", "18f", 0.0088, 0.3967, 0.0703]], "relaxed_in": "r²SCAN", "starting_structure": "a calculated one from the Open Quantum Materials Database"}, "ground_state": {"method": "r²SCAN", "program": "dft", "energy_above_hull_meV_per_atom": 45, "magnetic_order": "none"}, "notes_on_the_results": {"notes": ["A polar vibration is so soft that the coupling depends on small errors in the forces. The lowest polar one lies at 34 cm⁻¹, and its kinetic energy is 52% Bi and 40% O. Adding (2.5 meV)² to the square of each vibration's energy changes the coupling by more than our limit of 8%.", "ε∞ is 3.37 and ε₀ is 11.5, and 1/ε∞ − 1/ε₀, as a mean over directions, is 0.206. The longitudinal polar modes that screen most lie between 5 and 99 meV. One mean stands for them only roughly. Of all this, only ε∞ counts as a value.", "Electrons, at a point near k = (0.34, 0.34, 0): the conductivity mass is 0.90, and α uses ⟨√m⟩² = 1.2. Summed over the polar modes, α is 5.21, and with a mean phonon of 32 meV the length √(ħ/2mω) is 9.9 Å. The polaron is bound by 178 meV, and its mass is 21. With the band's anisotropy, the coupling is taken to add to the polaron's mass as α = 7.60 would in a round band. By direction and band, the masses run from about 0.57 to 17 or more, so one mass stands for them only roughly. The polaron's mass is unsure, since at so strong a coupling it rises steeply with any error in α, and the carrier may trap itself. None of these numbers for the electrons counts as a value, since they rest on that soft vibration.", "Holes, at Γ: the conductivity mass is 1.9, and α uses ⟨√m⟩² = 2.0. Summed over the polar modes, α is 6.99, and with a mean phonon of 31 meV the length √(ħ/2mω) is 7.9 Å. The polaron is bound by 250 meV, and its mass is 42. The polaron's binding and mass are unsure, since so strongly coupled a carrier may well trap itself and hop, which a large polaron's model doesn't describe. None of these numbers for the holes counts as a value, since they rest on that soft vibration, and since in r²SCAN another valley at a point near k = (0.28, 0.28, 0), or a flat stretch of the band, lies within 0.05 eV of their edge, and the model leaves that out.", "The remaining notes are on the crystal's structure and ground state.", "Without spin–orbit coupling, a wide gap in r²SCAN of an oxide of Bi is typically within about 10% of the measured edge of absorption."]}, "run_times": {"this_property": ["r²SCAN DFPT Γ-point phonons, permittivity and Born charges with their ground state (12 atoms, 49 k-points, further k-points of its own for the field's response): 36 s on 16 vCPUs (Intel Xeon).", "r²SCAN single point with band energies (12 atoms, 49 k-points, bands at 197 k-points): 19 s on 16 vCPUs (Intel Xeon).", "r²SCAN single point with band energies, 5 runs (12 atoms, 49 k-points): from 3 s (bands at 1 k-point) to 27 s (bands at 56 k-points) on 4 vCPUs, summing to 62 s.", "Together these used 19 vCPU-minutes."]}}